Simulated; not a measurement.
{"formula": "CsBaAcCl6", "space_group": "P-31c", "property": "electric field gradients and quadrupole couplings", "method": {"name": "r²SCAN+rVV10", "program": "dft", "known_error": "In our tests on 74 crystals, 83 quadrupole couplings of various elements lay typically 10% from the measured ones, and within 25% four times in five, though small ones can be far off."}, "notes": ["The gradients are for atoms at rest. Vzz is the tensor's principal value of largest size. A coupling is the size of eQVzz/h, for the isotope's tabulated quadrupole moment Q (Stone, IAEA, INDC(NDS)-0833, 2021).", "We haven't compared a gradient at Ac with measurement, so the known error doesn't cover it.", "The values leave out spin–orbit coupling.", "The remaining notes are on the crystal's structure and ground state.", "The gap of a halide in r²SCAN+rVV10 is typically 25 to 35% too narrow, by our tests."], "caution": "Some of these results are doubtful; see the notes after them.", "values": {"sites": {"Cs": {"Vzz_1e21_V_per_m2": 4.14, "asymmetry": 0.0, "isotope": "133Cs", "quadrupole_coupling_size_MHz": 0.344, "highest_NQR_line_MHz": 0.074}, "Ba": {"Vzz_1e21_V_per_m2": 5.3, "asymmetry": 0.0, "isotope": "137Ba", "quadrupole_coupling_size_MHz": 30.2, "highest_NQR_line_MHz": 15.1}, "Ac": {"Vzz_1e21_V_per_m2": 10.9, "asymmetry": 0.0}, "Cl": {"Vzz_1e21_V_per_m2": -1.77, "asymmetry": 0.94, "Vzz_axis": "at 80° to its shortest bond (to Ac)", "isotope": "35Cl", "quadrupole_coupling_size_MHz": 3.49, "highest_NQR_line_MHz": 1.99}}}, "structure": {"cell": {"a": 8.037, "c": 12.946}, "sites": [["Cs", "2b", 0, 0, 0], ["Ba", "2c", "1/3", "2/3", 0.25], ["Ac", "2d", "2/3", "1/3", 0.25], ["Cl", "12i", 0.0164, 0.3811, 0.6298]], "relaxed_in": "r²SCAN+rVV10", "starting_structure": "a calculated one from the Alexandria database"}, "ground_state": {"method": "r²SCAN+rVV10", "program": "dft", "energy_above_hull_meV_per_atom": 154, "magnetic_order": "none"}, "notes_on_the_results": {"notes": ["By Löwdin's projections, Cl's p orbital along the axis of Vzz holds 1.86 electrons, and the two across it 1.80 each on average. These counts move charge from anions to cations, so they compare only between sites with like neighbours, and to about 0.03 electron. In our tests an imbalance of under 0.2 electron followed the gradient poorly.", "Where the asymmetry is near 1, Vzz's sign and axis say little.", "The remaining notes are on the crystal's structure and ground state.", "The crystal lies 154 meV per atom above another structure of this formula, one from our own calculations in space group P-6."]}, "run_times": {"this_property": ["r²SCAN+rVV10 single point with electric field gradients (18 atoms, 75 k-points): 30 s on 16 vCPUs (Intel Xeon).", "r²SCAN+rVV10 single point (18 atoms, 75 k-points): 22 s on 16 vCPUs (Intel Xeon).", "Together these used 14 vCPU-minutes."]}}